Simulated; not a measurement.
{"formula": "Cd3ZnTe4", "space_group": "I-42m", "property": "point defect", "of": {"defect": "Te on Zn's site"}, "method": {"name": "r²SCAN+rVV10 supercell at one k-point, searched from several starting structures in PBEsol, corrected for its size, and set against HSE06's band edges", "program": "VASP 6.6.1, with our DFT code for the band edges and the permittivity, and pydefect 0.10.1 for the correction", "known_error": "This sort of defect wasn't checked systematically, but donors' levels deeper than 0.1 eV were 0.4 eV from measured ones on average, and anion vacancies' 0.6 eV; formation energies were 0.5 eV off for Schottky and Frenkel pairs, nearly all in halides, and a like calculation of neutral oxygen vacancies was 0.8 eV off."}, "notes": ["Charges from +4 to −2 were calculated, in a supercell of 48 atoms whose images lie 12.0 Å apart. There, at one mean-value k-point, away from Γ, VASP relaxed 25 defect structures with PBEsol, and then, with r²SCAN+rVV10, the best at each charge that the defect held. A relaxation stops, often at its first step in the second functional, once it is predicted to gain under 4 meV more in the first or 8 meV in the second, and that gain is counted. One that runs out of steps may have up to 50 meV left. The size correction (after Kumagai and Oba) uses a static permittivity of 10.4 to 10.5 by axis.", "The remaining notes are on the crystal's structure and ground state.", "The gap in r²SCAN+rVV10 is typically 20 to 30% too narrow, by our tests.", "With spin–orbit coupling a gap in r²SCAN+rVV10 is usually too narrow, so it needn't be nearer the real one than the gap without."], "caution": "Some of these results are doubtful; see the notes after them.", "structure": {"cell": {"a": 6.409, "c": 12.79}, "sites": [["Cd", "2a", 0, 0, 0], ["Cd", "4d", 0, 0.5, 0.25], ["Zn", "2b", 0, 0, 0.5], ["Te", "8i", 0.2377, 0.2377, 0.3803]], "relaxed_in": "r²SCAN+rVV10", "starting_structure": "a calculated one from the Alexandria database"}, "values": {"host_band_gap_eV": 1.71, "stable_charges": [2, 1, 0, -2], "further_charges_may_be_stable": true, "transition_levels": [{"charges": "+2/+1", "above_valence_band_eV": 0.13, "below_conduction_band_eV": 1.58}, {"charges": "+1/0", "above_valence_band_eV": 0.49, "below_conduction_band_eV": 1.22}, {"charges": "0/-2", "above_valence_band_eV": 1.28, "below_conduction_band_eV": 0.43}], "formation_energy_with_fermi_level_at_valence_band_top_eV": {"+2": 0.95, "+1": 1.08, "0": 1.57, "-1": 2.9, "-2": 4.14}, "formation_energy_with_fermi_level_in_mid_gap_eV": 1.57, "growth_for_these_energies": {"favours_the_defect": "most", "chemical_potentials_from_elements_at_0_K_eV": {"Te": 0.0, "Zn": -1.07}, "in_equilibrium_with": ["elemental Te", "solid CdTe from the Materials Project"]}, "opposite_growth": {"chemical_potentials_from_elements_at_0_K_eV": {"Te": -1.03, "Zn": -0.04}, "in_equilibrium_with": ["elemental Cd", "solid ZnTe from the Materials Project"], "adds_to_formation_energy_eV": 2.07}, "unpaired_electrons": {"+2": 0, "+1": 1, "0": 0, "-2": 0}, "capture_of_a_carrier": {"charge_before": 1, "captures": "electron", "zero_phonon_line_eV": 1.22, "relaxation_energy_eV": 0.39, "mean_phonon_energy_meV": 14, "huang_rhys_factor": 27.5, "classical_barrier_to_nonradiative_capture_eV": 0.44, "emission_peak_if_radiative_eV": 0.83, "emission_width_at_300_K_eV": 0.34}}, "ground_state": {"method": "r²SCAN+rVV10", "program": "our DFT code", "energy_above_hull_meV_per_atom": 4, "magnetic_order": "none"}, "notes_on_the_results": {"notes": ["Aligned by the mean electrostatic potential, HSE06's valence-band top lies 0.23 eV below r²SCAN+rVV10's, and its conduction-band bottom 0.19 eV above r²SCAN+rVV10's, whose gap is 1.29 eV with the supercell's settings. These values leave out spin–orbit coupling, which narrows the ground state's gap by 0.27 eV. Unless it is said below, a deep level stays put while those edges move, so its depth changes by that edge's shift.", "The level (0/−2) takes more than one electron at once, but there the charge −1 lies 0.05 eV higher, so near that a negative U isn't shown.", "At a charge of +2, it has 4 Te at 2.92 to 2.95 Å, where Zn had 4 Te at 2.64 Å. At a charge of +1, with one unpaired electron and 84% of the atoms' spin on two Te, it has 4 Te at 2.92 to 3.35 Å, where Zn had 4 Te at 2.64 Å, and lies 0.7 Å off the site. At a charge of 0, it has 3 Te at 2.90 to 2.93 Å, where Zn had 4 Te at 2.64 Å (of which 1 Te is now 3.63 Å away), and lies 1.0 Å off the site. At a charge of −2, it has 2 Te at 2.87 to 3.11 Å and 2 Cd at 2.89 Å, where Zn had 4 Te at 2.64 Å (of which 2 Te are now 3.77 to 3.83 Å away), and lies 1.9 Å off the site, and one Te atom has moved 1.7 Å away from the defect's site.", "These energies put the crystal 4 meV per atom above its competing phases of other formulas, which is within the functional's error, so it is taken as level with them, which narrows the chemical potentials' range or fixes them.", "At a charge of +1 the defect can capture an electron from the conduction-band bottom, which frees 1.22 eV. The atoms then move, by 5.6 amu^½ Å in mass-weighted distance, and give 0.39 eV to phonons, so the emission peaks at 0.83 eV. Of that relaxation, 0.06 eV is the correction for the cell's size, mostly for the ions' polarisation beyond it. The motion and its forces are only those within the cell. By the forces that set off that motion, the phonons' mean energy is 14 meV, and so the Huang–Rhys factor is 27. That makes the band 0.17 eV wide at half its height in the cold, and 0.34 eV at 300 K. The two states' parabolas cross 0.44 eV up, which is the classical barrier to capture without light. Any error in HSE06's gap passes into these energies. Stiff modes rule the phonons' mean energy, so the Huang–Rhys factor is a lower bound. In our tests in GaN, this method's emission peaks were 0.15 to 0.9 eV too low.", "That near the valence-band top, and at so high a charge, (+2/+1) may not lie in the gap at all, given the error of the correction for the cell's size.", "The level (+2/+1) lies inside r²SCAN's own valence band, and would leave the gap if it moved with that edge to HSE06's. Only the nearest neighbours are listed, so longer bonds may be left out."]}, "run_times": {"this_property": ["Our DFT code, r²SCAN single point, 2 runs (8 atoms): 5 s (32 k-points) and 12 s (147 k-points) on 4 vCPUs (Intel Xeon).", "Our DFT code, r²SCAN single point with band energies, 3 runs (8 atoms): from 6 s (32 k-points, bands at 3 k-points) to 19 s (32 k-points, bands at 39 k-points) on 4 vCPUs, summing to 40 s.", "Our DFT code, HSE06 single point (8 atoms, 75 k-points): 46 s on 16 vCPUs (Intel Xeon).", "Our DFT code, r²SCAN DFPT Γ-point phonons, permittivity and Born charges with their ground state (8 atoms, 5×5×5 k-mesh, 7×7×7 k-mesh for the density and further k-points of its own for the field's response): 4.1 min on 4 vCPUs (Intel Xeon 6975P-C).", "pydefect, finite-size charge corrections, 24 runs: 1 to 4 s each on 4 vCPUs, summing to 53 s.", "Its runs, timed or not, include those on the perfect crystal, and any on an element, but not those behind its hull of competing phases."]}}